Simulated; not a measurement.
{"formula": "Ag2Ga3", "space_group": "Fdd2", "property": "electric field gradients and quadrupole couplings", "method": {"name": "r²SCAN", "program": "dft", "known_error": "In our tests on 74 crystals, 83 quadrupole couplings of various elements lay typically 10% from the measured ones, and within 25% four times in five, though small ones can be far off."}, "notes": ["The gradients are for atoms at rest. Vzz is the tensor's principal value of largest size. A coupling is the size of eQVzz/h, for the isotope's tabulated quadrupole moment Q (Stone, IAEA, INDC(NDS)-0833, 2021). A site's number counts its element's sites in the structure's order."], "caution": "Some of these results are doubtful; see the notes after them.", "structure": {"cell": {"a": 12.106, "b": 12.695, "c": 4.684}, "sites": [["Ag", "16b", 0.0471, 0.2068, 0], ["Ga", "8a", 0, 0, 0.0081], ["Ga", "16b", 0.0616, 0.0978, 0.4975]], "relaxed_in": "r²SCAN", "starting_structure": "a calculated one from the Alexandria database"}, "values": {"sites": {"Ag": {"Vzz_1e21_V_per_m2": 3.12, "asymmetry": 0.79}, "Ga1": {"Vzz_1e21_V_per_m2": 4.6, "asymmetry": 0.52, "Vzz_axis": "at 88° to its shortest bond (to Ag)", "isotope": "69Ga", "quadrupole_coupling_size_MHz": 19.0, "highest_NQR_line_MHz": 9.93}, "Ga2": {"Vzz_1e21_V_per_m2": 7.6, "asymmetry": 0.19, "Vzz_axis": "at 78° to its shortest bond (to Ga)", "isotope": "69Ga", "quadrupole_coupling_size_MHz": 31.4, "highest_NQR_line_MHz": 15.8}}}, "ground_state": {"method": "r²SCAN", "program": "dft", "energy_above_hull_meV_per_atom": 111, "magnetic_order": "none"}, "notes_on_the_results": {"notes": ["By Löwdin's projections, Ga1's p orbital along the axis of Vzz holds 0.70 electrons, and the two across it 0.74 each on average; Ga2's p orbital along the axis of Vzz holds 0.58 electrons, and the two across it 0.78 each on average. These counts move charge from anions to cations, so they compare only between sites with like neighbours, and to about 0.03 electron. In our tests an imbalance of under 0.2 electron followed the gradient poorly.", "At Ag, a coarser mesh of k-points may change the gradient by up to a quarter, or by 0.04 × 10²¹ V/m² where it is small.", "The remaining notes are on the crystal's structure and ground state.", "Started from a learned potential's guess instead, DFT relaxes the crystal into another form, with space group Fddd and 17.79 Å³ per atom, which is 11 meV per atom lower, and which the energy above the hull doesn't count."]}, "run_times": {"this_property": ["r²SCAN single point with electric field gradients, 2 runs (10 atoms): 23 s (1,215 k-points) and 70 s (2,592 k-points) on 16 vCPUs.", "r²SCAN single point (10 atoms, 648 k-points): 11 s on 16 vCPUs (AMD EPYC).", "Together these used 28 vCPU-minutes."]}}